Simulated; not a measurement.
{"formula": "IrSi", "space_group": "Pnma", "property": "core-level shift in X-ray photoemission", "of": {"line": "Si 2p", "reference": "silicon, in space group 227"}, "method": {"name": "r²SCAN without spin–orbit coupling, with a core electron lifted to the Fermi level on one atom in a supercell of 32 atoms, and the valence electrons relaxed (ΔSCF). Our own script subtracts the reference crystal's result", "program": "VASP 6.6.1, with our DFT code and pydefect 0.10.1 for a charged supercell's images", "known_error": "In our tests on 43 lines of metals it missed the measured shifts by 0.3 eV on average, and Pd's and Pt's in intermetallics were about 0.6 too high."}, "notes": ["The reference is counted from its valence band's top, so the shift is higher than it would be from its Fermi level, by up to its gap. The reference's hole is corrected for its periodic images, and that is subtracted with it.", "A positive shift is a higher binding energy than the reference's. The initial-state part is from the level's depth in the ground state, and the screening part is positive where the hole is screened less well than in the reference. Satellites, vibrations and surfaces are left out.", "The level's depth is from the crystal's own cell, and the screening part from two runs of the supercell with the same settings, with the hole and without. There the hole's atom is a species of its own, and the others may have softer PAW files.", "The reference was calculated at its measured structure."], "caution": "The crystal's structure or ground state is in some doubt; see the notes after the results.", "structure": {"cell": {"a": 5.542, "b": 3.25, "c": 6.272}, "sites": [["Ir", "4c", 0.0012, 0.25, 0.2053], ["Si", "4c", 0.1813, 0.25, 0.563]], "relaxed_in": "r²SCAN", "starting_structure": "a measured one from the Crystallography Open Database"}, "values": {"binding_energy_from_the_fermi_level_eV": 99.41, "binding_energy_shift_eV": 0.62, "initial_state_part_eV": 0.71, "screening_part_eV": -0.1, "counted_from": "the Fermi level", "reference_counted_from": "the valence band's top"}, "ground_state": {"method": "r²SCAN", "program": "our DFT code", "energy_above_hull_meV_per_atom": 0, "magnetic_order": "none"}, "notes_on_the_results": {"notes": ["The remaining notes are on the crystal's structure and ground state.", "Learned potentials relaxed some other structures of this formula and put them higher, and DFT didn't calculate them, so one may still be lower."]}, "run_times": {"this_property": ["Our DFT code, r²SCAN DFPT permittivity and Born charges with their ground state (2 atoms, 9×9×9 k-mesh, 9×9×9 k-mesh for the density and further k-points of its own for the field's response): 3 s on 4 vCPUs (AMD EPYC).", "pydefect, image-charge correction: 2 s on 4 vCPUs (AMD EPYC).", "Its runs, timed or not, include those on its reference."]}}